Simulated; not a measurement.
{"formula": "C9H20Br5N", "space_group": "I-4", "property": "orbital make-up of the electronic states", "method": {"name": "r²SCAN+rVV10, with Löwdin's projections of the states", "program": "our DFT code", "known_error": "In our tests on 61 crystals, our DFT code and VASP agreed within 0.05 eV on a centre and 1 point on a share nine times in ten, but another choice of orbitals often changes a share by 10 to 60% of itself, and typically moves a centre by 0.1 eV, or by 0.3 for an early metal's d and 0.7 for a metal's p."}, "notes": ["Our DFT code projects the states on free atoms' orbitals, made orthogonal by Löwdin's method, and our own script averages over energy, so counts and shares are approximate.", "A shell's centre is the mean energy of the middle 80% of its filled states, over all its element's atoms, and its marks are the means around their 10% and 90% points. Its count includes its share of the bonds, so a formally empty shell has one too.", "Energies are from the valence-band top, and states are counted down to −12 eV. A shell may have gaps between its marks, so its centre is a mean and needn't be a level. Weight in a distant band can pull a mark far out, and the centre too.", "The shares of the highest filled and the lowest empty state are means over any states that are degenerate with them. Those within 0.3 eV can differ, since a flatter band nearby can outweigh that state.", "These states are calculated without spin–orbit coupling, which would split Br 4p.", "The remaining notes are on the crystal's structure and ground state.", "In a crystal of molecules, the gap in r²SCAN+rVV10 was typically 35 to 45% narrower than by G₀W₀ in our tests."], "caution": "Some of these results are doubtful; see the notes after them.", "structure": {"cell": {"a": 8.029, "c": 12.366}, "sites": [["C", "2a", 0, 0, 0], ["C", "8g", 0.0174, 0.2208, 0.649], ["C", "8g", 0.109, 0.1116, 0.5689], ["H", "8g", 0.0306, 0.8021, 0.39], ["H", "8g", 0.0566, 0.8503, 0.7068], ["H", "8g", 0.0619, 0.6868, 0.6097], ["H", "8g", 0.1124, 0.2878, 0.6949], ["H", "8g", 0.1782, 0.1886, 0.5122], ["N", "2b", 0, 0, 0.5], ["Br", "2c", 0, 0.5, 0.25], ["Br", "8g", 0.0116, 0.8015, 0.0928]], "relaxed_in": "r²SCAN+rVV10", "starting_structure": "a measured one from the Crystallography Open Database"}, "values": {"filled_shells": {"C 2p": {"electrons_per_atom": 3.0, "centre_eV": -4.88, "lower_mark_eV": -8.1, "upper_mark_eV": -3.1}, "H 1s": {"electrons_per_atom": 0.7, "centre_eV": -5.21, "lower_mark_eV": -10.4, "upper_mark_eV": -3.0}, "N 2p": {"electrons_per_atom": 3.1, "centre_eV": -7.02, "lower_mark_eV": -11.4, "upper_mark_eV": -3.2}, "Br 4p": {"electrons_per_atom": 5.1, "centre_eV": -1.87, "lower_mark_eV": -5.3, "upper_mark_eV": -0.2}}, "shares_within_0.3_eV_of_the_valence_band_top_percent": {"Br 4p": 91, "C 2p": 6, "the rest": 3}, "shares_within_0.3_eV_of_the_conduction_band_bottom_percent": {"Br 4p": 60, "C 2p": 2, "H 1s": 1, "the rest": 38}, "shares_of_the_highest_filled_state_percent": {"Br 4p": 93, "C 2p": 4, "the rest": 2}, "shares_of_the_lowest_empty_state_percent": {"Br 4p": 58, "H 1s": 1, "C 2p": 1, "the rest": 40}}, "ground_state": {"method": "r²SCAN+rVV10", "program": "our DFT code", "energy_above_hull_meV_per_atom": 114, "magnetic_order": "none"}, "notes_on_the_results": {"notes": ["What a shell has below the lowest energy that is counted, as in the 2s bands of N, O and F, is left out, so its count can be short. That limit may run through a band here, so the marks and centres of H 1s and N 2p may depend on it.", "The rest of the states lies in shells that aren't named, such as most elements' outer s, or in no orbital, as between the atoms. At the lowest empty state it is so large that the named shells are a poor description."]}, "run_times": {"this_property": ["Our DFT code, r²SCAN+rVV10 single point with density of states (35 atoms, 4×4×4 k-mesh, 9×9×9 k-mesh for the density of states): 40 s on 16 vCPUs (AMD EPYC)."]}}